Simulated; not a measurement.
{"title": "Later ligand exchange, on amorphous SiO₂ with 4.1 OH per nm²: first SiH₂Me₂ binds at O–H and loses H as H₂; and in this step the grafted group loses H as H₂ to another O–H", "sort": "later ligand exchange", "process": "Steps of this sort occur in a precursor's half-cycle of atomic layer deposition. These molecules and this surface are one of many combinations that were calculated for comparison, and need not be a working process.", "equation": "O–H* + O–SiHMe₂* → (O)₂SiMe₂* + H₂", "notation": "A star marks what is bound to the surface. The atoms before a grafted atom count the surface's hydrogens that its ligands have taken, and it may be bonded to more. Me is methyl.", "surface": "amorphous SiO₂ with 4.1 OH per nm², carrying the product of O–H* + SiH₂Me₂ → O–SiHMe₂* + H₂. Its Si atom is bonded to one O of the face's own", "molecules": ["SiH₂Me₂, dimethylsilane", "H₂, hydrogen"], "series": [{"series": "on amorphous SiO₂ with 4.1 OH per nm²: first SiMe₂L₂ binds at O–H and loses L as HL; and in this step the grafted group loses L as HL to another O–H", "what_changes": "the ligand L", "here": "H"}, {"series": "on amorphous SiO₂ with 4.1 OH per nm²: first a precursor of Si binds at O–H and loses H as H₂; and in this step the grafted group loses H as H₂ to another O–H", "what_changes": "the rest of the precursor", "here": "SiH₂Me₂"}, {"series": "on amorphous SiO₂ with 4.1 OH per nm²: SiH₂Me₂ loses one H after another, the first as it arrives from the gas", "what_changes": "the number of ligands already lost", "here": 1}], "method": {"slab": "The slab was cut from a glass that the learned potential PET-MAD-S 1.6 quenched from the melt, and that r²SCAN+rVV10 relaxed to zero stress. Its lower part is held, and the cut bonds there are capped with H or OH. That potential chose which silanols to condense, and annealed the top, and r²SCAN+rVV10 then chose among several forms. This is one patch of 1.5 nm² of one glass, whose sites differ from each other and from other patches'. It has strained small rings, and hollows about 5 Å deep. The first exchange was kept to silanols with another Si's within 3.2 Å, so that a second is in reach. For this record DFT relaxed all but the 34 held atoms of the slab's 110 (Si₃₀C₂H₁₈O₆₀), in a periodic cell of 12.05 by 12.04 Å at 91° (1.45 nm²) that is 25 Å high.", "dft": "Plane-wave PAW DFT in our DFT code, with a cutoff of 540 eV (around which the plane waves fade out), the Γ point alone, Gaussian smearing of 0.01 eV and a dipole correction. Each gas is one molecule in a box, at the same cutoff. Structures were converged on r²SCAN+rVV10's own forces, to 0.03 eV/Å unless a doubt says otherwise, by our optimiser, in which a learned potential only chooses the next point. Each energy is then a single point with a search for lower electronic states, magnetic ones included. The values in HSE06-D3(BJ), rev-vdW-DF2, RPBE and ωB97M-V are such single points on r²SCAN+rVV10's structures, and not those methods' own minima or saddles. RPBE has no dispersion term, so can put a state that dispersion binds, as it does a large adsorbed molecule, far too high.", "search": "Paths were searched with the potential PET-MAD (PET-MAD-S 1.6, learned from r²SCAN without spin), with D3(BJ) added. From 5 choices of reacting atoms it relaxed 215 poses with the bonds half made, tried to climb from 32 of them to saddles, and drove the bonds from 20 other starts, and found 47 paths, repeats included. The choices were of these sorts: at an OH bonded to one Si, with that group's own hydrogen; at an OH bonded to one Si, whose proton is passed on by an OH bonded to one Si. A second learned potential made 178 further searches for saddles. The path that is given began as the second potential's proposal. 6 of the lowest paths were then tried in DFT. The record gives one that runs downhill from the gas if there is one, and otherwise the lowest, preferring those without side reactions. Each saddle has a negative curvature in DFT, and was followed down on both sides. A lower path, or another reaction altogether, may exist.", "clusters": "A value “on a cluster” is the slab's in ωB97M-V, plus the named method's less ωB97M-V's on C2H16O3Si3, which is cut from each structure around the reacting atoms, with H on its 7 cut bonds. A gas is its own cluster. Those runs are our DFT code's, all-electron and scalar-relativistic, with the functionals in x2c-TZVPPall with added diffuse functions, and with no counterpoise correction. CCSD(T) is on restricted Hartree–Fock orbitals, with a frozen core and frozen natural orbitals, in x2c-TZVPPall, and MP2 adds the step to x2c-QZVPPall with diffuse functions, without extrapolating. Whatever the cluster leaves out, such as most of a molecule's binding by dispersion, stays the hybrid's. As a test of the cut, the change from r²SCAN+rVV10 to ωB97M-V in the barrier differs by 0.00 eV between cluster and slab, or 0% of that value.", "zero_point_terms": "They are harmonic, from the vibrations of 17 atoms at and around the reacting bonds, with all the others held. Each is for r²SCAN+rVV10's own states, and needn't suit a method whose value is between others.", "warnings": "The optimiser's points go through the program's interface for dynamics, which can warn of a trajectory's energy whenever the search jumps to an unrelated structure. A real change of electronic state at a given structure shows against its single point, and is then listed as a doubt."}, "known_errors": ["This sort of step missed our check against measurements. Against 4 measured apparent activation energies, of silanes with silica's OH and of water with Al–CH₃, with zero-point terms added, r²SCAN+rVV10 was off by 0.27 eV on average (31% of their mean size), and too low in 2. On the same structures the error was 0.26 eV (30%) in HSE06-D3(BJ), 0.28 eV (33%) in rev-vdW-DF2, 0.48 eV (56%) in RPBE. Of 5 differences over 0.3 eV between those cases, r²SCAN+rVV10 had the right sign in 3, and was off by 0.45 eV (55%) on average. One reference was measured in supercritical CO₂, and one is our slope through two measured rates. No barrier of a metal precursor, or on a nitride, was checked. As a rough test of energies, one molecule's ligand exchanges in r²SCAN+rVV10 released this share of a whole cycle's measured heat, which includes the film's condensation: 72% for Al₂O₃.", "In 97 random steps of this kind, searched with one potential, a second search with twice the tries found a path more than 0.1 eV lower, or one with no barrier, in 16, where barriers averaged 0.9 eV. Three slower ones hadn't ended, and neither search can find a mechanism that wasn't among its routes.", "On our structures, mostly of non-metals, VASP's single points repeated 133 of r²SCAN+rVV10's barriers to 0.008 eV on average (1% of their mean size), and 159 reaction energies to 0.012 eV (1%). A finer k-mesh moved such values by under 0.01 eV on average (under 1%), and by 0.17 eV at most.", "Energies are electronic ones, extrapolated to no smearing, with no zero-point, thermal or entropy terms and no spin–orbit coupling. They hold for this slab and coverage, and the slab's size wasn't varied for this case."], "reacting_bonds": {"site_and_mechanism": "at an OH bonded to one Si, whose proton is passed on by an OH bonded to one Si", "bonds_to_form": ["H99–H102", "Si101–O96", "H97–O98"], "bonds_to_break": ["O98–H99", "Si101–H102", "O96–H97"]}, "outcome": "One saddle was found on the path.", "values": [{"quantity": "barrier", "definition": "The energy of the saddle less that of the surface before the step. The path itself starts 0.13 eV above the latter, and no barrier between those two was calculated.", "eV": {"r²SCAN+rVV10": 1.57, "CCSD(T) on a cluster": 1.87, "HSE06-D3(BJ)": 1.72, "rev-vdW-DF2": 1.55, "RPBE": 1.78, "ωB97M-V": 1.82}, "agreement": "The slab's 4 methods with dispersion span 0.27 eV, or 17% of r²SCAN+rVV10's value.", "zero_point_term_to_add_eV": {"r²SCAN+rVV10": -0.13}}, {"quantity": "reverse barrier", "definition": "The energy of the saddle less that of the path's end.", "eV": {"r²SCAN+rVV10": 2.24, "CCSD(T) on a cluster": 2.56, "HSE06-D3(BJ)": 2.25, "rev-vdW-DF2": 2.17, "RPBE": 2.31, "ωB97M-V": 2.49}, "agreement": "The slab's 4 methods with dispersion span 0.32 eV, or 14% of r²SCAN+rVV10's value.", "zero_point_term_to_add_eV": {"r²SCAN+rVV10": 0.02}}, {"quantity": "reaction energy", "definition": "The energy of the products apart less that of the surface before the step. It's negative where the step releases energy. The surface after was relaxed from this path's end, and may not be in its lowest form.", "eV": {"r²SCAN+rVV10": -0.62, "CCSD(T) on a cluster": -0.63, "HSE06-D3(BJ)": -0.46, "rev-vdW-DF2": -0.56, "RPBE": -0.54, "ωB97M-V": -0.6}, "agreement": "The slab's 4 methods with dispersion agree on the sign, and span 0.16 eV, or 26% of r²SCAN+rVV10's value. RPBE, without dispersion, has the same sign as r²SCAN+rVV10.", "zero_point_term_to_add_eV": {"r²SCAN+rVV10": -0.21}}, {"quantity": "reaction energy before anything leaves", "definition": "The energy of the path's end less that of the surface before the step.", "eV": {"r²SCAN+rVV10": -0.68, "CCSD(T) on a cluster": -0.69, "HSE06-D3(BJ)": -0.53, "rev-vdW-DF2": -0.62, "RPBE": -0.53, "ωB97M-V": -0.67}, "agreement": "The slab's 4 methods with dispersion agree on the sign, and span 0.15 eV, or 22% of r²SCAN+rVV10's value. RPBE, without dispersion, has the same sign as r²SCAN+rVV10.", "zero_point_term_to_add_eV": {"r²SCAN+rVV10": -0.15}}, {"quantity": "desorption energy of what leaves", "definition": "The energy of the products apart less that of the path's end. It includes the surface's relaxation afterwards, and no barrier to it was searched for.", "eV": {"r²SCAN+rVV10": 0.05, "CCSD(T) on a cluster": 0.06, "HSE06-D3(BJ)": 0.07, "rev-vdW-DF2": 0.06, "RPBE": -0.01, "ωB97M-V": 0.06}, "agreement": "The slab's 4 methods with dispersion agree on the sign, and span 0.02 eV.", "zero_point_term_to_add_eV": {"r²SCAN+rVV10": -0.05}}], "rate_constants": {"about": "log₁₀ of rates in s⁻¹ over one saddle at one site, by harmonic transition-state theory. Each takes its method's energies, and r²SCAN+rVV10's quantum vibrations of the atoms that the zero-point terms cover, with those under 50 cm⁻¹ raised to that. The spread is that of the methods with dispersion. It isn't the whole error, since tunnelling, other paths, anharmonic motion and the other atoms' entropy are left out. None is given where a barrier is too low for the theory, or from a molecule that the method binds by under 3kT. They haven't been checked against measurements, and aren't rates of growth or etching.", "tables": [{"of": "From the surface before the step over the saddle.", "rates": [{"celsius": 100, "log10_per_second": {"r²SCAN+rVV10": -7.8, "CCSD(T) on a cluster": -11.9, "HSE06-D3(BJ)": -9.9, "rev-vdW-DF2": -7.6, "RPBE": -10.7, "ωB97M-V": -11.2}, "spread_in_decades": 4.3}, {"celsius": 200, "log10_per_second": {"r²SCAN+rVV10": -3.8, "CCSD(T) on a cluster": -7.0, "HSE06-D3(BJ)": -5.4, "rev-vdW-DF2": -3.6, "RPBE": -6.1, "ωB97M-V": -6.5}, "spread_in_decades": 3.4}, {"celsius": 300, "log10_per_second": {"r²SCAN+rVV10": -1.2, "CCSD(T) on a cluster": -3.9, "HSE06-D3(BJ)": -2.6, "rev-vdW-DF2": -1.1, "RPBE": -3.1, "ωB97M-V": -3.4}, "spread_in_decades": 2.8}, {"celsius": 400, "log10_per_second": {"r²SCAN+rVV10": 0.6, "CCSD(T) on a cluster": -1.7, "HSE06-D3(BJ)": -0.5, "rev-vdW-DF2": 0.7, "RPBE": -1.0, "ωB97M-V": -1.3}, "spread_in_decades": 2.4}]}]}, "notes": ["A separate search over sites and conformers found no product of this equation alone that lies more than 0.05 eV below this path's."], "states": {"about": "All of these are r²SCAN+rVV10's, unless a key names another method. An atom's number is its place in the cell, and a bonded neighbour is any atom within about 1.3 times the sum of the covalent radii, which at a saddle can be a mere contact. Energies count from the surface before the step, with any arriving gas far away. An imaginary wavenumber is from DFT's curvature along a direction that the optimiser's model gave, so its size is a lower limit. Stiff vibrations are the harmonic ones above 1300 cm⁻¹, of the atoms around the reacting bonds alone. A slab's gap and edges are those of the whole thin slab at its k-points, surface states and underside included, so they aren't the material's own. Where a molecule has no bound empty level, its LUMO is a state of its box. The dipole is the whole cell's, and is positive where its positive end is on top.", "in_order": [{"state": "the surface before the step", "is": "a minimum", "energy_eV": 0.0, "lengths_Å": {"H99–H102": 3.81, "Si101–O96": 4.01, "H97–O98": 2.93, "O98–H99": 0.98, "Si101–H102": 1.5, "O96–H97": 0.97}, "bonded_neighbours_Å": {"O96": "H97 0.97, Si72 1.63", "H97": "O96 0.97", "O98": "H99 0.98, Si74 1.59", "H99": "O98 0.98", "Si101": "H102 1.50, O100 1.66, C103 1.85, C107 1.85", "H102": "Si101 1.50"}, "bader_charges_e": {"O96": -1.45, "H97": 0.63, "O98": -1.49, "H99": 0.66, "Si101": 3.02, "H102": -0.72}, "gap_eV": {"r²SCAN+rVV10": 6.29, "HSE06-D3(BJ)": 7.2}, "band_edges_from_the_vacuum_eV": {"r²SCAN+rVV10": {"highest_filled": -8.02, "lowest_empty": -1.73}, "HSE06-D3(BJ)": {"highest_filled": -8.71, "lowest_empty": -1.51}}, "dipole_e_Å": -0.35}, {"state": "the path's start", "is": "a minimum", "energy_eV": 0.13, "lengths_Å": {"H99–H102": 3.04, "Si101–O96": 3.19, "H97–O98": 1.71, "O98–H99": 0.96, "Si101–H102": 1.5, "O96–H97": 0.97}}, {"state": "the saddle", "is": "a saddle", "energy_eV": 1.57, "lengths_Å": {"H99–H102": 1.06, "Si101–O96": 1.87, "H97–O98": 1.36, "O98–H99": 1.15, "Si101–H102": 1.72, "O96–H97": 1.09}, "angles_deg": {"O98–H99–H102": 158, "Si101–H102–H99": 117, "H102–Si101–O96": 80, "H97–O96–Si101": 108, "H99–O98–H97": 80, "O96–H97–O98": 157}, "imaginary_wavenumber_per_cm": 898, "bonded_neighbours_Å": {"O96": "H97 1.09, Si72 1.67, Si101 1.87", "H97": "O96 1.09", "O98": "H99 1.15, Si74 1.61", "H99": "O98 1.15", "Si101": "O100 1.71, O96 1.87, H102 1.72, C107 1.86, C103 1.87", "H102": "Si101 1.72"}, "bader_charges_e": {"O96": -1.58, "H97": 0.66, "O98": -1.46, "H99": 0.51, "Si101": 3.06, "H102": -0.58}, "gap_eV": {"r²SCAN+rVV10": 5.22, "HSE06-D3(BJ)": 6.02}, "dipole_e_Å": -0.39}, {"state": "the path's end", "is": "a minimum", "energy_eV": -0.68, "lengths_Å": {"H99–H102": 0.74, "Si101–O96": 1.68, "H97–O98": 0.97, "O98–H99": 2.94, "Si101–H102": 3.93, "O96–H97": 1.8}, "bonded_neighbours_Å": {"O96": "Si72 1.64, Si101 1.68", "H97": "O98 0.97", "O98": "H97 0.97, Si74 1.60", "H99": "H102 0.74", "Si101": "O100 1.65, O96 1.68, C103 1.84, C107 1.85", "H102": "H99 0.74"}, "bader_charges_e": {"O96": -1.67, "H97": 0.64, "O98": -1.48, "H99": -0.01, "Si101": 3.14, "H102": 0.01}, "gap_eV": {"r²SCAN+rVV10": 6.16, "HSE06-D3(BJ)": 7.06}, "dipole_e_Å": -0.27}, {"state": "the surface after the step", "is": "a minimum", "lengths_Å": {"Si101–O96": 1.68, "H97–O98": 0.97, "O96–H97": 1.79}, "bonded_neighbours_Å": {"O96": "Si72 1.64, Si101 1.68", "H97": "O98 0.97", "O98": "H97 0.97, Si74 1.60", "Si101": "O100 1.65, O96 1.68, C103 1.84, C107 1.85"}, "bader_charges_e": {"O96": -1.67, "H97": 0.64, "O98": -1.48, "Si101": 3.14}, "gap_eV": {"r²SCAN+rVV10": 6.17, "HSE06-D3(BJ)": 7.07}, "band_edges_from_the_vacuum_eV": {"r²SCAN+rVV10": {"highest_filled": -7.77, "lowest_empty": -1.6}, "HSE06-D3(BJ)": {"highest_filled": -8.46, "lowest_empty": -1.39}}, "dipole_e_Å": -0.26}, {"state": "the leaving gas", "is": "a molecule of H₂", "lengths_Å": {"H99–H102": 0.74}, "stiff_vibrations_per_cm": [4428], "bonded_neighbours_Å": {"H99": "H102 0.74", "H102": "H99 0.74"}, "bader_charges_e": {"H99": 0.0, "H102": 0.0}, "homo_lumo_gap_eV": {"r²SCAN+rVV10": 10.91, "HSE06-D3(BJ)": 11.49}}]}, "structures": {"about": "Positions in Å of the reacting groups and the atoms that hold them, with the vacuum along +z. The slab is periodic in its plane, so two bonded atoms may be printed a cell apart. The minima and saddles are r²SCAN+rVV10's.", "the path's start": "Si72 8.25 6.38 14.74; Si74 7.38 1.81 14.83; O96 8.44 5.06 15.61; H97 7.77 4.37 15.77; O98 7.19 2.80 16.11; H99 7.38 2.45 16.98; O100 11.43 5.25 15.72; Si101 11.18 4.36 17.08; H102 10.31 3.20 16.72; C103 12.83 3.68 17.60; C107 10.37 5.37 18.40", "the saddle": "Si72 8.30 6.47 14.68; Si74 7.46 1.91 14.87; O96 8.58 5.07 15.54; H97 7.88 4.25 15.57; O98 7.36 3.06 15.99; H99 7.92 3.39 16.95; O100 11.04 5.44 15.91; Si101 9.81 4.84 16.93; H102 8.45 4.03 17.60; C103 10.70 3.25 17.38; C107 9.61 6.21 18.17", "the path's end": "Si72 8.27 6.52 14.72; Si74 7.38 1.90 14.85; O96 8.49 5.22 15.69; H97 7.45 3.78 15.98; O98 7.21 2.85 16.12; H99 5.77 5.02 17.50; O100 11.09 5.45 15.90; Si101 9.74 5.13 16.80; H102 5.89 5.72 17.29; C103 9.89 3.43 17.49; C107 9.51 6.42 18.09"}, "run_times": ["search for the lowest product with the learned potential PET-MAD and D3(BJ), 2 runs (110 to 112 atoms): 525 to 729 s each on 16 vCPUs (AMD EPYC).", "first guesses at the step's saddles with the learned potential PET-MAD and D3(BJ), 2 runs (110 to 112 atoms): 434 to 945 s each on 16 vCPUs (AMD EPYC).", "relaxations with a learned potential, and not DFT, 2 runs (108 to 110 atoms): 20 to 38 s each on one shared H100.", "checks of the proposed structures with the learned potential PET-MAD and D3(BJ), 3 runs (110 to 112 atoms): 43 to 130 s each on 8 vCPUs (AMD EPYC, Intel Xeon).", "r²SCAN+rVV10 relaxation in our DFT code, with the learned potential PET-MAD choosing the steps, 11 runs (101 to 110 atoms): 39 to 141 s each on 16 vCPUs (AMD EPYC, Intel Xeon).", "r²SCAN+rVV10 single point in our DFT code, with a search for lower electronic states, 14 runs (101 to 110 atoms): 40 to 110 s each on 16 vCPUs (AMD EPYC, AMD EPYC 9755, Intel Xeon, Intel Xeon 6975P-C).", "r²SCAN+rVV10 relaxation of a molecule in our DFT code, with the learned potential PET-MAD choosing the steps, 2 runs (2 to 11 atoms): 21 to 25 s each on 8 vCPUs (AMD EPYC, Intel Xeon).", "r²SCAN+rVV10 single point of a molecule in our DFT code, with a search for lower electronic states, 2 runs (2 to 11 atoms): 23 to 70 s each on 8 vCPUs (AMD EPYC, Intel Xeon).", "search for the step's paths with the learned potential PET-MAD and D3(BJ) (110 atoms): 2,754 s on 16 vCPUs (Intel Xeon).", "searches for saddles and their ends with a learned potential, and not DFT, 3 runs (110 atoms): 44 to 220 s each on one shared H100.", "turning groups about their bonds, with no energies: 4 s on 4 vCPUs (AMD EPYC).", "r²SCAN+rVV10 search for saddles and their ends in our DFT code, with the learned potential PET-MAD choosing the steps (110 atoms): 1,193 s on 16 vCPUs (AMD EPYC).", "rev-vdW-DF2 single point of a molecule in our DFT code, with a search for lower electronic states (2 atoms): 8 s on 8 vCPUs (AMD EPYC).", "RPBE single point of a molecule in our DFT code, with a search for lower electronic states (2 atoms): 22 s on 8 vCPUs (Intel Xeon).", "HSE06-D3(BJ) single point of a molecule in our DFT code, with a search for lower electronic states (2 atoms): 8 s on 8 vCPUs (AMD EPYC).", "ωB97M-V single point of a molecule in our DFT code, with a search for lower electronic states (2 atoms): 24 s on 8 vCPUs (AMD EPYC).", "rev-vdW-DF2 single point in our DFT code, with a search for lower electronic states (110 atoms): 63 s on 16 vCPUs (AMD EPYC 9755).", "RPBE single point in our DFT code, with a search for lower electronic states (110 atoms): 29 s on 16 vCPUs (Intel Xeon).", "HSE06-D3(BJ) single point in our DFT code, with a search for lower electronic states (110 atoms): 14 s on one H100.", "ωB97M-V single point in our DFT code, with a search for lower electronic states (110 atoms): 23 s on one H100.", "rev-vdW-DF2 single points on 3 structures in our DFT code, with a search for lower electronic states (110 atoms): 138 s on 16 vCPUs (AMD EPYC).", "RPBE single points on 3 structures in our DFT code, with a search for lower electronic states (110 atoms): 56 s on 16 vCPUs (AMD EPYC).", "HSE06-D3(BJ) single points on 3 structures in our DFT code, with a search for lower electronic states (110 atoms): 68 s on one H100.", "ωB97M-V single points on 3 structures in our DFT code, with a search for lower electronic states (110 atoms): 72 s on one H100.", "r²SCAN+rVV10 force constants by finite differences in our DFT code, 4 runs (108 to 110 atoms): 721 to 1,599 s each on 16 vCPUs (AMD EPYC, AMD EPYC 9755, Intel Xeon).", "r²SCAN+rVV10 force constants by finite differences in our DFT code (2 atoms): 19 s on 8 vCPUs (AMD EPYC).", "single points of a molecule or a capped cluster in HSE06-D3(BJ), ωB97M-V, r²SCAN+rVV10, in a triple-zeta basis, in our DFT code, 5 runs (2 to 24 atoms): 4 to 19 s each on 8 vCPUs (AMD EPYC, AMD EPYC 9755).", "CCSD(T) of a molecule or a capped cluster in a triple-zeta basis, with MP2 in a quadruple-zeta one, in our DFT code, 4 runs (22 to 24 atoms): 167 to 266 s each on 16 vCPUs (AMD EPYC, Intel Xeon, Intel Xeon 6975P-C).", "CCSD(T) of a molecule or a capped cluster in a triple-zeta basis, with MP2 in a quadruple-zeta one, in our DFT code (2 atoms): 5 s on 8 vCPUs (AMD EPYC)."]}